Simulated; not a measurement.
{"formula": "Au4Ga2Bi3", "space_group": "C2/m", "property": "Bader charges", "method": {"name": "r²SCAN, with Bader's analysis of the density", "program": "our DFT code", "known_error": "In our tests on over 100 crystals, our DFT code's and VASP's mean charges of an element differed by 0.01 e in the median, and by about 0.3 e at most, in perchlorates, where our DFT code's match a calculation with all the electrons."}, "notes": ["Sites are numbered by element in the order of the structure's list, and are given only where an element's atoms differ by 0.05 e or more.", "A Bader charge is not an oxidation state: in a salt it's usually smaller, and in an alloy it also counts how the atoms share the space.", "Our own script averages the atoms' charges, and gives any maximum of the density on a bond between two like atoms of a non-metal or metalloid to those atoms.", "Electrons between the atoms, as in an electride, count as an atom's unless the density has a maximum there.", "The values leave out spin–orbit coupling."], "structure": {"cell": {"a": 12.453, "b": 4.067, "c": 8.728, "beta": 113.14}, "sites": [["Au", "4i", 0.0784, 0, 0.3852], ["Au", "4i", 0.3077, 0, 0.9213], ["Ga", "4i", 0.2926, 0, 0.6232], ["Bi", "2a", 0, 0, 0], ["Bi", "4i", 0.3909, 0, 0.2748]], "relaxed_in": "r²SCAN", "starting_structure": "a calculated one from the Alexandria database"}, "values": {"mean_charges_e": {"Au": -0.7, "Ga": 0.57, "Bi": 0.56}, "charges_of_unlike_sites_e": {"Au1": -0.78, "Au2": -0.63, "Bi1": 0.7, "Bi2": 0.49}, "mean_basin_volumes_Å3": {"Au": 24.3, "Ga": 15.1, "Bi": 25.3}}, "ground_state": {"method": "r²SCAN", "program": "our DFT code", "energy_above_hull_meV_per_atom": 71, "magnetic_order": "none"}, "run_times": {"this_property": ["Our DFT code, r²SCAN single point with Bader charges (9 atoms, 480 k-points): 12 s on 16 vCPUs (AMD EPYC)."]}}